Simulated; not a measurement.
{"formula": "BaSr3Zr4Se12", "space_group": "Pm", "property": "relaxed structure and formation energy", "method": {"name": "r²SCAN+rVV10", "program": "dft"}, "notes": ["A learned potential took the relaxation's first steps, and DFT finished it. No distortion of lower symmetry was looked for, except any that an order of spins or orbitals brings, so the crystal may be unstable against one.", "The hull is built from a list of measured and predicted phases of these elements, in the same method. Most of those were relaxed by a learned potential and then loosely by DFT, which in a few left the potential's cell as it was.", "In our tests the cohesive energies of 22 transition metals missed by 0.4 eV per atom on average, and a compound carries its elements' errors in proportion.", "A label such as Sr1 counts that element's sites, in the structure's order.", "Our list of phases has no other structure of this formula, so none was compared.", "The relaxed crystal is itself among the listed phases, one from the Materials Project."], "caution": "Some of these results are doubtful; see the notes after them.", "values": {"formation_energy_eV_per_atom": -1.913, "energy_above_hull_meV_per_atom": 0, "cohesive_energy_eV_per_atom": 5.13, "band_gap_eV": 0.45, "gap_is_direct": true, "least_direct_gap_eV": 0.45, "density_g_per_cm3": 5.44, "volume_Å3_per_atom": 26.14, "magnetic_order": "none", "dimensions_of_bonding": 3, "is_polar": true, "nearest_neighbours_Å": {"Zr–Se": 2.57, "Sr–Se": 3.13, "Ba–Se": 3.28}, "neighbours": {"Ba": "9 Se at 3.28 to 3.76 Å", "Sr1, Sr2 and Sr3": "9 Se (8 at 3.13 to 3.45 and 1 at 3.86 to 3.93 Å)", "Zr1, Zr2, Zr3 and Zr4": "6 Se at 2.57 to 2.77 Å [ZrSe₆ octahedron, angles 85 to 97°]", "Se1 and Se4": "1 Zr at 2.57 to 2.58 Å and 4 Sr at 3.19 to 3.23 Å", "Se2 and Se10": "2 Zr at 2.70 Å (95° apart) and 3 Sr at 3.22 to 3.45 Å", "Se3": "3 Zr (2 at 2.73 and 1 at 2.77 Å), 1 Sr at 3.30 Å and 1 Ba at 3.76 Å", "Se5": "2 Zr at 2.71 Å (95° apart), 2 Sr at 3.28 Å and 1 Ba at 3.47 Å", "Se6": "3 Zr (2 at 2.72 and 1 at 2.75 Å), 1 Ba at 3.28 Å and 1 Sr at 3.91 Å", "Se7": "2 Zr at 2.70 Å (95° apart), 1 Sr at 3.31 Å and 2 Ba at 3.32 Å", "Se8 and Se11": "1 Zr at 2.58 Å, 2 Sr at 3.13 to 3.18 Å and 2 Ba at 3.32 Å", "Se9 and Se12": "3 Zr at 2.71 to 2.76 Å and 2 Sr (1 at 3.18 to 3.20 and 1 at 3.86 to 3.93 Å)"}, "shortest_distances_of_other_pairs_Å": {"Ba–Ba": 3.98, "Sr–Sr": 3.98, "Zr–Zr": 3.98}, "lowest_mixture_of_other_formulas": [{"formula": "SrZrSe3", "space_group": "Pnma", "share_of_atoms": 0.75, "formation_energy_eV_per_atom": -1.897, "structure_is_from": "the Materials Project"}, {"formula": "BaZrSe3", "space_group": "Pnma", "share_of_atoms": 0.25, "formation_energy_eV_per_atom": -1.963, "structure_is_from": "the Materials Project"}], "energy_above_that_mixture_meV_per_atom": 0}, "structure": {"cell": {"a": 8.974, "b": 3.983, "c": 14.623, "beta": 90.08}, "sites": [["Ba", "1a", 0.0009, 0, 0.0008], ["Sr", "1a", 0.4959, 0, 0.8529], ["Sr", "1b", 0.3735, 0.5, 0.4988], ["Sr", "1b", 0.8696, 0.5, 0.3549], ["Zr", "1a", 0.2635, 0, 0.2401], ["Zr", "1a", 0.7625, 0, 0.6191], ["Zr", "1b", 0.105, 0.5, 0.7302], ["Zr", "1b", 0.5957, 0.5, 0.1191], ["Se", "1a", 0.1415, 0, 0.3991], ["Se", "1a", 0.2729, 0, 0.6601], ["Se", "1a", 0.4037, 0, 0.0711], ["Se", "1a", 0.6427, 0, 0.4583], ["Se", "1a", 0.7653, 0, 0.1889], ["Se", "1a", 0.9164, 0, 0.7822], ["Se", "1b", 0.0911, 0.5, 0.174], ["Se", "1b", 0.2327, 0.5, 0.8886], ["Se", "1b", 0.4542, 0.5, 0.2868], ["Se", "1b", 0.5945, 0.5, 0.6892], ["Se", "1b", 0.713, 0.5, 0.9582], ["Se", "1b", 0.9505, 0.5, 0.568]], "relaxed_in": "r²SCAN+rVV10", "before_relaxation": {"source": "a calculated one from the Materials Project", "space_group": "Pm", "cell": {"a": 9.042, "b": 4.021, "c": 14.826, "beta": 90.02}, "sites": [["Ba", "1a", 0, 0, 0], ["Sr", "1a", 0.4959, 0, 0.8526], ["Sr", "1b", 0.3687, 0.5, 0.4988], ["Sr", "1b", 0.8696, 0.5, 0.3551], ["Zr", "1a", 0.2664, 0, 0.2368], ["Zr", "1a", 0.7624, 0, 0.618], ["Zr", "1b", 0.1021, 0.5, 0.7321], ["Zr", "1b", 0.5986, 0.5, 0.1191], ["Se", "1a", 0.1415, 0, 0.3955], ["Se", "1a", 0.2714, 0, 0.6634], ["Se", "1a", 0.4073, 0, 0.0698], ["Se", "1a", 0.641, 0, 0.4585], ["Se", "1a", 0.7681, 0, 0.1889], ["Se", "1a", 0.9109, 0, 0.7826], ["Se", "1b", 0.0941, 0.5, 0.1717], ["Se", "1b", 0.2332, 0.5, 0.8888], ["Se", "1b", 0.4563, 0.5, 0.2856], ["Se", "1b", 0.5939, 0.5, 0.6875], ["Se", "1b", 0.7111, 0.5, 0.9574], ["Se", "1b", 0.9537, 0.5, 0.568]]}}, "notes_on_the_results": {"notes": ["With a gap as narrow as this crystal's, r²SCAN+rVV10 can put the wrong valley lowest, as it does in Ge.", "Through its 9 Se, Ba shares faces with 2 Ba, 2 Sr and 1 Zr, edges with 2 Sr and 4 Zr, and corners with 4 Sr and 5 Zr. Through its 9 Se, Sr1 shares faces with 2 Ba, 2 Sr and 1 Zr, edges with 2 Sr and 4 Zr, and corners with 4 Ba and 5 Zr. Through its 9 Se, Sr2 shares faces with 4 Sr and 1 Zr, edges with 2 Sr and 4 Zr, and corners with 4 Sr and 5 Zr. Through its 9 Se, Sr3 shares faces with 4 Sr and 1 Zr, edges with 2 Ba and 4 Zr, and corners with 4 Sr and 5 Zr. Through its 6 Se, each Zr shares faces with 0 to 1 Ba and 0 to 1 Sr, edges with 0 to 2 Ba, 2 to 4 Sr and 4 Zr, and corners with 0 to 2 Ba and 3 to 5 Sr.", "The formation energy is relative to bcc Ba, fcc Sr (ferromagnetic in r²SCAN+rVV10, unlike the real metal; the moments lower that metal by about 8 meV per Sr atom), ω-Zr (lower in r²SCAN+rVV10 than its usual form) and trigonal Se.", "No moments survive from a start with parallel spins.", "The band gap is direct, at Γ.", "In r²SCAN+rVV10, a gap as narrow as this crystal's is often half the real one, or less."], "on_the_method": {"known_error": "On compounds with a large volume per atom in our tests, it missed measured formation enthalpies by 0.06 eV per atom and volumes by 1.7% on average. Its competing phases and elements may have used any of our builds. Put on one zero, their energies agreed within 0.13 meV per atom in nine of ten, but about one magnetic run in fifty ended in another state."}}, "run_times": {"relaxation_and_ground_state": ["The learned potential PET-MAD, first guess at the structure, which DFT may not use (20 atoms): 13 s on 4 vCPUs (AMD EPYC).", "r²SCAN+rVV10 single point, 3 runs (20 atoms): from 16 s (20 k-points, spin-polarised) to 28 s (96 k-points) on 16 vCPUs (AMD EPYC), summing to 64 s.", "r²SCAN+rVV10 relaxation (20 atoms, 36 k-points, 7 steps): 31 s on 16 vCPUs (AMD EPYC).", "r²SCAN+rVV10 single point with band energies, 2 runs (20 atoms, 48 k-points): 21 s (bands at 13 k-points) and 45 s (bands at 96 k-points) on 16 vCPUs (AMD EPYC).", "Together these used 44 vCPU-minutes."]}}